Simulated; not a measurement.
{"formula": "Ca4GdO(BO3)3", "space_group": "Cm", "property": "the elastic constants, and the bulk, shear and Young's moduli, in a hybrid", "method": {"name": "small strains in a hybrid, starting from the crystal as relaxed in B3LYP", "program": "dft", "run_in": "B3LYP", "as_run": ["The DFT code strained the relaxed crystal in B3LYP. Its stresses aren't corrected for its coarse k-mesh, since we make no such correction for a magnetic insulator."], "in_general": "The crystal is strained slightly along each independent direction, in the hybrid that relaxed it and its own magnetic order. Each cell's atoms are relaxed on a coarse k-mesh, and r²SCAN's change of stress on a fine one corrects for that, except in a magnetic or correlated insulator, or where a strain nearly closes r²SCAN's gap. The moduli are Hill's means at 0 K. The DFT code relaxes the crystal and each strained cell's atoms, and gives the stresses. Our own scripts combine them and fit the constants."}, "notes": ["The DFT code strained the relaxed crystal in B3LYP. Its stresses aren't corrected for its coarse k-mesh, since we make no such correction for a magnetic insulator."], "structure": {"cell": {"a": 8.144, "b": 16.168, "c": 3.581, "beta": 101.29}, "sites": [["Ca", "4b", 0, 0.1131, 0], ["Ca", "4b", 0.1228, 0.3187, 0.3319], ["Gd", "2a", 0.3601, 0, 0.6771], ["B", "2a", 0.7346, 0, 0.3743], ["B", "4b", 0.3065, 0.1955, 0.7516], ["O", "2a", 0.1866, 0, 0.0957], ["O", "2a", 0.5615, 0, 0.2827], ["O", "4b", 0.1509, 0.1728, 0.5551], ["O", "4b", 0.3196, 0.4261, 0.4198], ["O", "4b", 0.3237, 0.2701, 0.9377], ["O", "4b", 0.4433, 0.1439, 0.7567]], "relaxed_in": "B3LYP", "starting_structure": "a measured one from the Crystallography Open Database"}, "values": {"bulk_modulus_in_GPa": 101, "shear_modulus_in_GPa": 46, "Young's_modulus_in_GPa": 119}, "notes_on_the_results": {"notes": ["Elastic constants in GPa (atoms relaxed under strains of about 1%, x along a and y in the plane of a and b): C₁₁ = 169, C₁₂ = 62.6, C₁₃ = 75.2, C₂₂ = 173, C₂₃ = 63.6, C₃₃ = 163, C₄₄ = 33.4, C₅₅ = 46.0, C₆₆ = 53.2, C₁₅ = 3.7, C₂₅ = 1.3, C₃₅ = 5.0, C₄₆ = 5.0.", "A polycrystal, by Hill's mean: bulk modulus 101 GPa, shear modulus 45.8 GPa, Young's modulus 119 GPa, Poisson's ratio 0.30."]}, "run_times": {"this_calculation": ["B3LYP relaxation in a fixed cell for the elastic constants, 9 runs (36 atoms, 9 k-points, spin-polarised): from 14 min (4 steps) to 48 min (10 steps) on 16 vCPUs, summing to 4.5 h."]}}